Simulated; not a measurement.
{"material": "amorphous Ge₅₀Sb₁₀Sn₁₀Te₃₀", "nominal_atomic_percent": {"Ge": 50.0, "Sb": 10.0, "Sn": 10.0, "Te": 30.0}, "how_its_cells_were_made": "A learned potential (a NEP) cooled 6 melts of about 100 atoms (starting temperature 1200 K) at 0.7 K/ps, under 0.3 GPa, and another, PET-MAD, annealed them. VASP, in r²SCAN+rVV10 without spin, then relaxed each glass's atoms and volume at 0 K. The melts were cooled under a load, which was chosen to bring six trial glasses near their measured densities. So fast a quench leaves more disorder than a real glass has, and the composition may really crystallise or unmix.", "cell": "Number 1 of 6. One cell's values scatter about the glass's.", "atoms_in_the_cell": {"Ge": 50, "Sb": 10, "Sn": 10, "Te": 30}, "structure": {"method": "A learned potential's quench, last relaxed in r²SCAN+rVV10 by our DFT code.", "cubic_cell_side_angstrom": 14.21, "positions_angstrom": {"Ge": [[1.06, 4.41, 13.57], [6.76, 3.81, 2.43], [13.32, 0.12, 4.55], [10.74, 7.47, 9.67], [7.06, 1.43, 13.45], [9.29, 8.58, 13.75], [9.16, 2.59, 12.79], [11.98, 10.07, 5.14], [9.05, 9.08, 2.12], [3.74, 11.44, 11.01], [12.94, 4.36, 11.17], [6.23, 8.2, 10.3], [5.29, 8.9, 5.53], [3.9, 7.18, 6.74], [5.87, 0.01, 11.71], [11.07, 5.92, 11.48], [6.98, 13.27, 6.42], [8.81, 10.18, 8.09], [12.52, 9.1, 9.32], [12.28, 0.39, 2.36], [10.28, 2.35, 8.92], [9.42, 10.4, 11.92], [11.4, 13.72, 5.96], [10.51, 11.95, 4.53], [4.57, 12.78, 7.29], [7.61, 7.13, 2.67], [10.11, 6.25, 7.69], [1.89, 6.89, 8.33], [8.69, 8.86, 10.12], [0.84, 9.45, 8.77], [10.19, 1.58, 6.51], [10.68, 2.23, 2.55], [10.75, 8.33, 3.87], [10.52, 5.66, 0.93], [7.53, 6.75, 13.15], [7.5, 0.3, 1.38], [8.02, 5.42, 0.99], [12.14, 5.03, 7.12], [8.31, 1.88, 3.04], [9.95, 0.99, 11.03], [9.3, 7.44, 5.67], [0.72, 11.74, 1.74], [12.51, 3.37, 8.94], [11.09, 12.45, 2.2], [7.72, 9.31, 6.08], [11.24, 10.17, 7.51], [5.15, 7.32, 12.44], [13.0, 2.85, 13.28], [13.96, 1.21, 0.75], [10.89, 3.31, 0.31]], "Sb": [[8.71, 12.78, 8.4], [11.75, 12.66, 8.3], [11.61, 3.36, 5.04], [7.62, 1.59, 5.65], [8.41, 4.26, 8.61], [7.91, 11.53, 4.59], [8.65, 4.88, 11.48], [11.69, 7.44, 13.54], [0.19, 2.42, 5.34], [4.57, 3.31, 7.24]], "Sn": [[6.71, 10.66, 1.94], [0.48, 12.76, 10.73], [4.62, 12.2, 13.46], [8.31, 12.96, 11.22], [3.49, 0.95, 0.0], [1.1, 8.22, 0.36], [0.44, 9.83, 5.62], [4.42, 4.25, 11.03], [1.27, 5.39, 3.57], [4.58, 2.02, 3.64]], "Te": [[5.19, 8.09, 2.92], [2.4, 4.16, 8.83], [4.08, 11.16, 5.12], [5.91, 6.42, 8.3], [0.55, 12.16, 7.84], [6.15, 9.74, 13.26], [9.06, 12.57, 0.5], [12.3, 0.54, 11.99], [3.95, 5.15, 4.98], [1.43, 8.32, 3.35], [0.63, 6.13, 11.53], [12.06, 6.17, 3.03], [5.02, 10.24, 9.0], [1.54, 9.97, 11.4], [2.96, 10.47, 1.07], [1.07, 12.58, 4.28], [7.88, 5.47, 4.77], [3.34, 0.96, 6.07], [1.84, 2.16, 2.15], [12.06, 10.54, 11.52], [6.13, 2.05, 9.85], [2.18, 2.5, 12.07], [14.16, 6.55, 6.39], [14.03, 1.49, 8.01], [12.62, 10.43, 1.45], [5.24, 13.65, 2.47], [0.86, 13.32, 13.87], [2.8, 5.86, 0.85], [3.15, 13.86, 10.13], [5.41, 3.27, 0.06]]}}, "density": {"method": "The volume that VASP's r²SCAN+rVV10 gave after the learned potential's quench.", "known_error": "It was about 4% under the measured density in 32 chalcogenide glasses and films.", "g_per_cm3": 5.71}, "thermal_conductivity": {"method": "Calculated by the harmonic theory of Allen and Feldman, in r²SCAN+rVV10 without spin, by our plane-wave PAW DFT code. That relaxed the cell's atoms again at its volume, to 0.003 eV/Å, and found its force constants by perturbation theory, at 300 eV and Γ. They were interpolated to 4×4×4 wavevectors. The long-ranged forces of the Born charges are left out in this cell, where the filled and empty levels at that k-point, which may be a defect's, lie within 0.5 eV, and the levels there are smeared by 0.05 eV. A mode's diffusivity sums its couplings to the others by the heat flux, and we gave that sum's delta function a Gaussian's standard deviation of 0.37 meV, which is four spacings of the lower half of the modes. The modes have Bose–Einstein statistics, and the structure is frozen at every temperature. Anharmonicity, the long free paths of sound waves, any electrons' heat and a film's interfaces are left out.", "known_error": "It usually reads low, and it failed its check on changes. For about 35 chalcogenide glasses and films at room temperature, it gave a median of about 0.75 of the measured value, and 0.6 to 1.15 for eight in ten. Most bulk selenides read about 0.7, as did Ge₂Sb₂Te₅, the best-measured film, while one laboratory's films and two Te-rich glasses mostly read high. It followed the changes among bulk Ge–Ga–Se glasses, but among like tellurides it did worse than assuming none. Other temperatures are unchecked, and many such glasses soften or crystallise below 600 K.", "at_300_k_w_per_m_k": 0.193, "along_x_y_and_z_at_300_k_w_per_m_k": [0.165, 0.196, 0.217], "by_temperature_w_per_m_k": {"100 K": 0.175, "150 K": 0.186, "200 K": 0.19, "250 K": 0.192, "300 K": 0.193, "400 K": 0.194, "500 K": 0.195, "600 K": 0.195}}, "run_times": ["r²SCAN+rVV10 relaxation, perturbation theory and Allen–Feldman sums in our DFT code (100 atoms): 1,101 s on 16 vCPUs (AMD EPYC)."]}